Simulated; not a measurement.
{"formula": "ScGe", "space_group": "I4_1/amd", "property": "relaxed structure and formation energy", "method": {"name": "r²SCAN", "program": "dft", "known_error": "On alloys and other crystals with few anions or none in our tests, it missed measured formation enthalpies by 0.05 eV per atom and volumes by 1.5% on average. Its competing phases and elements may have used one too. Put on one zero, their energies agreed within 0.13 meV per atom in nine of ten, but about one magnetic run in fifty ended in another state."}, "notes": ["A learned potential took the relaxation's first steps, and DFT finished it. No distortion of lower symmetry was looked for, except any that an order of spins or orbitals brings, so the crystal may be unstable against one.", "The hull is built from a list of measured and predicted phases of these elements, in the same method. Most of those were relaxed by a learned potential and then loosely by DFT, which in a few left the potential's cell as it was.", "In our tests the cohesive energies of 22 transition metals missed by 0.4 eV per atom on average, and a compound carries its elements' errors in proportion.", "The states at the Fermi level are averaged over about 0.1 eV.", "The formation energy is relative to hcp Sc (ferromagnetic in r²SCAN, unlike the real metal; the moments lower it by about 40 meV per atom) and diamond Ge."], "structure": {"origin_choice": 2, "cell": {"a": 3.887, "c": 20.197}, "sites": [["Sc", "8e", 0, 0.25, 0.0685], ["Ge", "8e", 0, 0.25, 0.2053]], "relaxed_in": "r²SCAN", "before_relaxation": {"source": "a calculated one from the Alexandria database", "space_group": "I4_1/amd", "origin_choice": 2, "cell": {"a": 3.898, "c": 20.306}, "sites": [["Sc", "8e", 0, 0.25, 0.0685], ["Ge", "8e", 0, 0.25, 0.2053]]}}, "values": {"formation_energy_eV_per_atom": -0.871, "energy_above_hull_meV_per_atom": 24, "cohesive_energy_eV_per_atom": 4.82, "band_gap_eV": 0.0, "states_at_fermi_level_per_eV_per_atom": 0.75, "unenhanced_sommerfeld_coefficient_mJ_per_K2_per_mol_of_atoms": 1.76, "density_g_per_cm3": 5.12, "volume_Å3_per_atom": 19.07, "magnetic_order": "none", "dimensions_of_bonding": 3, "is_polar": false, "nearest_neighbours_Å": {"Ge–Ge": 2.65, "Sc–Ge": 2.76}, "neighbours": {"Sc": "7 Ge (1 at 2.76, 4 at 2.79 and 2 at 3.00 Å) and 6 Sc (2 at 3.38 and 4 at 3.57 Å)", "Ge": "2 Ge at 2.65 Å and 7 Sc (1 at 2.76, 4 at 2.79 and 2 at 3.00 Å)"}, "lowest_mixture_of_other_formulas": [{"formula": "Sc11Ge10", "space_group": "I4/mmm", "share_of_atoms": 0.75, "formation_energy_eV_per_atom": -0.891, "structure_is_from": "the Materials Project"}, {"formula": "Sc3Ge4", "space_group": "Cmcm", "share_of_atoms": 0.25, "formation_energy_eV_per_atom": -0.741, "structure_is_by_analogy": true}], "energy_above_that_mixture_meV_per_atom": -17}, "notes_on_the_results": {"notes": ["The crystal lies 24 meV per atom above another structure of this formula, one from the Materials Project in space group Cmcm. That structure has a formation energy of −0.895 eV per atom and 19.1 Å³ per atom, and is listed with 4 atoms in its primitive cell. On its own mesh of k-points, that structure's gap is zero in r²SCAN. The Materials Project or the COD lists a sample in that space group.", "No lower state came from starting with parallel or opposed spins. The first, coarse run had moments, which died in the relaxation."]}, "run_times": {"relaxation_and_ground_state": ["The learned potential PET-MAD, first guess at the structure, which DFT may not use (8 atoms): 16 s on 4 vCPUs (AMD EPYC).", "r²SCAN single point, 10 runs (8 atoms): from 6 s (243 k-points, light settings) to 19 s (243 k-points, spin-polarised, light settings) on 4 vCPUs (AMD EPYC), summing to 2.2 min.", "r²SCAN single point, 2 runs (16 atoms, 100 k-points, spin-polarised, light settings): 9 to 13 s each on 16 vCPUs (AMD EPYC).", "r²SCAN relaxation, 2 runs (8 atoms, 256 k-points, spin-polarised, 5 steps): 10 to 13 s each on 16 vCPUs (AMD EPYC).", "r²SCAN single point with band energies (8 atoms, 288 k-points, bands at 157 k-points): 20 s on 4 vCPUs (AMD EPYC).", "Together these used 23 vCPU-minutes."]}}